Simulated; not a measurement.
{"formula": "Ca2NiCu3Ge4", "space_group": "P-4m2", "property": "plasma frequency and Fermi velocity", "method": {"name": "r²SCAN", "program": "The DFT code and BoltzTraP2 26.3.1", "known_error": "In our tests on 28 metals, its plasma frequencies missed the measured ones by 13% in the median and were mostly too high, most of all in the magnets Fe and FeSn, at 1.7 and 2.6 times the measured."}, "notes": ["BoltzTraP2 interpolated the bands from 765 irreducible k-points. The sums over the Fermi surface are at 300 K, without spin–orbit coupling. The plasma frequency is Drude's, unscreened. All electrons are taken to have one mean free path λ, which isn't calculated. Correlations that make electrons heavier are left out."], "structure": {"cell": {"a": 4.116, "c": 10.037}, "sites": [["Ca", "2g", 0, 0.5, 0.2439], ["Ni", "1a", 0, 0, 0], ["Cu", "1b", 0.5, 0.5, 0], ["Cu", "2g", 0, 0.5, 0.6365], ["Ge", "1c", 0.5, 0.5, 0.5], ["Ge", "1d", 0, 0, 0.5], ["Ge", "2g", 0, 0.5, 0.8767]], "relaxed_in": "r²SCAN", "starting_structure": "a calculated one from the Alexandria database"}, "values": {"plasma_frequency_eV": 5.52, "rms_fermi_velocity_1e5_m_per_s": 6.68, "resistivity_times_mean_free_path_1e-16_ohm_m2": 11.3, "lowest_plasma_frequency_eV": 4.05, "highest_plasma_frequency_eV": 6.12, "resistivity_times_mean_free_path_along_best_axis_1e-16_ohm_m2": 9.29, "resistivity_times_mean_free_path_along_worst_axis_1e-16_ohm_m2": 20.0}, "ground_state": {"method": "r²SCAN", "program": "dft", "energy_above_hull_meV_per_atom": 53, "magnetic_order": "none"}, "notes_on_the_results": {"notes": ["The plasma frequency is 6.12 eV in the ab plane and 4.05 along c, with a root mean square of 5.52. On their own k-mesh, these sums have 0.44 states per eV and atom at the Fermi level.", "The resistivity times λ is 9.29 × 10⁻¹⁶ Ω m² in the ab plane and 20.0 along c, with a harmonic mean of 11.3."]}, "run_times": {"this_property": ["r²SCAN single point with band energies (10 atoms, 256 k-points, bands at 56 k-points): 37 s on 4 vCPUs (AMD EPYC).", "r²SCAN single point with band energies, 6 runs (10 atoms, 256 k-points): from 14 s (bands at 126 k-points) to 32 s (bands at 320 k-points) on 16 vCPUs (AMD EPYC), summing to 2.8 min.", "BoltzTraP2, band interpolation and Boltzmann transport, 4 runs (10 atoms, 6 bands): from 6 s (56 irreducible k-points) to 9 s (765 irreducible k-points) on 4 vCPUs (AMD EPYC), summing to 30 s.", "Together these used 49 vCPU-minutes."]}}